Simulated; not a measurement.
{"formula": "Nb2CoIr5", "space_group": "Amm2", "property": "magnetic ground state among collinear orders", "method": {"name": "r²SCAN", "program": "dft", "known_error": "On metals of V to Ni other than oxides and halides in our tests, it told rightly whether a magnet has a net moment or is an antiferromagnet in 82 of 96, made strong magnets' net moments 14% too large on average, and gave moments to 13 of 22 that have no magnetic order. Its competing phases and elements may have used any of our builds. Put on one zero, their energies agreed within 0.13 meV per atom in nine of ten, but about one magnetic run in fifty ended in another state."}, "notes": ["The moments are spins alone, and a site's is that within a sphere whose radius is about 0.4 of its atom's shortest bond.", "A label such as Ir2 counts that element's sites, in the structure's order.", "The values with spin–orbit coupling rest on a further run, with no atom moved and the spins started along c. All the others leave it out.", "r²SCAN puts the magnetic metals Cr, Fe and Co too low in energy beside many of their compounds, so one that has been made can seem unstable, most of all where that element is among its competing phases.", "Plain r²SCAN's moments in the antiferromagnetic metals that we tested were about right where the measured ones are large, but 1 to 2 μB too high where those are about 2 μB or less. Plain r²SCAN also gives moments, small or large, to many metals that have no magnetic order."], "caution": "Some of these results are doubtful; see the notes after them.", "values": {"magnetic_order": "antiferromagnetic", "kind_of_order_is_decided_in_this_method": true, "net_moment_μB_per_formula_unit": 0.0, "site_moments_μB": {"Co": [1.6, -1.6], "Ir2": [0.07, -0.07]}, "with_spin_orbit": {"sizes_of_spin_moments_μB": {"Co": 1.59}}, "without_it_on_the_same_k_points": {"sizes_of_spin_moments_μB": {"Co": 1.6}}, "list_of_orders": [{"order": "the ground state's order (spins opposed in none of the Co–Co pairs at 4.42 Å, all at 5.50 Å and none at 5.52 Å)", "energy_meV_per_magnetic_atom": -61}, {"order": "spins opposed in none of the Co–Co pairs at 4.42 Å, half at 5.50 Å and all at 5.52 Å", "energy_meV_per_magnetic_atom": -8.7}, {"order": "spins opposed in all of the Co–Co pairs at 4.42 Å, all at 5.50 Å and none at 5.52 Å", "energy_meV_per_magnetic_atom": -8.0}, {"order": "parallel spins", "energy_meV_per_magnetic_atom": 0}]}, "structure": {"cell": {"a": 4.417, "b": 5.518, "c": 9.52}, "sites": [["Nb", "2a", 0, 0, 0], ["Nb", "2b", 0.5, 0, 0.3342], ["Co", "2a", 0, 0, 0.5015], ["Ir", "2b", 0.5, 0, 0.8283], ["Ir", "4d", 0, 0.2448, 0.7484], ["Ir", "4e", 0.5, 0.242, 0.5805]], "relaxed_in": "r²SCAN", "starting_structure": "a calculated one from the Open Quantum Materials Database"}, "ground_state": {"method": "r²SCAN", "program": "dft", "energy_above_hull_meV_per_atom": 8}, "notes_on_the_results": {"notes": ["By their coarse meshes of k-points, the list's energies can be several meV off.", "Spins are parallel out to 4.42 Å, and opposed in all of the Co–Co pairs at 5.50 Å and in none at 5.52 Å. The spins form alternating (001) layers, 4.8 Å apart.", "This is the lowest state found from seven collinear starts. The list's distances and energies, per Co, are from rougher runs with fewer k-points, on the structure relaxed from parallel spins. With the two compared states relaxed and with the full k-points, this state lies 62 meV per Co below parallel spins. The list leaves out further states, from +33 up."]}}